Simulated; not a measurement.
{"formula": "Co(BC4N4)2·2H2O", "space_group": "C2", "property": "band gap", "method": {"name": "HSE06, without phonons or spin–orbit coupling", "program": "dft", "known_error": "In our tests on 44 magnetic insulators of 3d metals, HSE06 missed the measured gap, mostly an edge of absorption, by 0.7 eV on average, and was usually too wide."}, "notes": ["Excitations within a partly filled d shell can absorb light far below this gap.", "Coordinates of k are in the reciprocal axes of the conventional cell.", "The remaining notes are on the crystal's structure and ground state.", "r²SCAN+rVV10 can choose the wrong magnetic order, or give one to a crystal that really has none."], "caution": "The crystal's structure or ground state is in some doubt; see the notes after the results.", "values": {"band_gap_eV": 4.55, "gap_type": "direct", "valence_top_at": "zone-boundary point k = (0, 1, 0)", "conduction_bottom_at": "zone-boundary point k = (0, 1, 0)", "least_direct_gap_eV": 4.55}, "structure": {"cell": {"a": 15.045, "b": 12.2, "c": 9.134, "beta": 127.35}, "sites": [["Co", "4c", 0.2484, 0, 0.3772], ["B", "2a", 0, 0.714, 0], ["B", "2b", 0, 0.7811, 0.5], ["B", "4c", 0.0376, 0.251, 0.7837], ["C", "4c", 0.0423, 0.1592, 0.2323], ["C", "4c", 0.0428, 0.3422, 0.3624], ["C", "4c", 0.052, 0.6406, 0.9266], ["C", "4c", 0.0543, 0.8535, 0.6787], ["C", "4c", 0.093, 0.7034, 0.5256], ["C", "4c", 0.0938, 0.7931, 0.1566], ["C", "4c", 0.1107, 0.3026, 0.9833], ["C", "4c", 0.113, 0.198, 0.7358], ["O", "4c", 0.2384, 0.0157, 0.1404], ["O", "4c", 0.2472, 0.9945, 0.5963], ["N", "4c", 0.0917, 0.5892, 0.8743], ["N", "4c", 0.096, 0.9025, 0.8132], ["N", "4c", 0.1066, 0.0961, 0.2559], ["N", "4c", 0.1082, 0.4039, 0.4695], ["N", "4c", 0.1574, 0.6421, 0.5445], ["N", "4c", 0.1574, 0.8573, 0.26], ["N", "4c", 0.1608, 0.3412, 0.1277], ["N", "4c", 0.1649, 0.1562, 0.6973], ["H", "4c", 0.1897, 0.9705, 0.0302], ["H", "4c", 0.1984, 0.5392, 0.8568], ["H", "4c", 0.2209, 0.0544, 0.6327], ["H", "4c", 0.2212, 0.4365, 0.3102]], "relaxed_in": "r²SCAN+rVV10", "starting_structure": "a calculated one from the Open Quantum Materials Database"}, "ground_state": {"method": "r²SCAN+rVV10", "program": "dft", "energy_above_hull_meV_per_atom": 466, "band_gap_eV": 1.62, "magnetic_order": "ferromagnetic", "kind_of_order_is_decided_in_this_method": false}, "notes_on_the_results": {"notes": ["Both edges belong to the minority spin.", "The valence bands are as high at the zone-boundary point k = (0.5, 0.5, −0.5), to within 0.01 eV.", "The remaining notes are on the crystal's structure and ground state.", "The crystal's relaxation began in space group I-42d with 50 atoms in the primitive cell, and didn't keep that symmetry.", "The magnetic order is undecided, since the lowest states are too close to rank with confidence."]}, "run_times": {"this_property": ["HSE06 single point with band energies (50 atoms, 16 k-points, bands at 6 k-points, spin-polarised): 3.6 min on 32 vCPUs (Intel Xeon)."]}}